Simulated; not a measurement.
{"film": "amorphous InGaZnO₄", "defect": "an oxygen vacancy", "method": "Plane-wave PAW DFT in VASP 6.6.1, with the potentials In_d, Ga_d_GW, Zn, O and H, at 450 eV, in a periodic amorphous cell of about 72 metal atoms, made self-consistent at the one k-point (¼, ¼, ¼). Each run begins with a rough one in PBEsol, which in a charged cell gives a BRMIX warning, as it starts from neutral atoms. Every run is a single point at a structure that r²SCAN relaxed in our DFT code, in a cell that a learned potential had quenched. A defect's structure is a minimum from a search about one site. It needn't be the lowest there, nor its charge the stable one. The cell has one defect for about 100 O, and a uniform background cancels any charge. Its O are matched to the perfect film's by the least movement, which also names any vacant site, and a distance from the defect is from the nearest of that site and its H. r²SCAN and LAK are meta-GGAs, and HSE06 is a screened hybrid. A quadrupole coupling, as NMR sees it, is C_Q = eQV_zz/h, where V_zz is the largest principal value in size of the electric field gradient at the nucleus, with the atoms at rest and no spin. η is that tensor's asymmetry, from 0 to 1, and near 1 the sign of C_Q means little. Q is 2.85783 for ²H, −25.58 for ¹⁷O, 772 for ¹¹⁵In, 107 for ⁷¹Ga and 122 for ⁶⁷Zn, in mb (Pyykkö, Mol. Phys. 116, 1328, 2018), the last good to 8%. The cores are frozen, so their polarisation is left out. The atoms described are any H, any hydroxyl's O, the nearest metal to any H on metal and, where electrons are trapped, the nearby metal or pair of metals whose spheres gain most s electrons in r²SCAN. Beside an H, those must also match the metals that hold the electrons in our DFT code. If that leaves no O or no metal, the most changed one is added, which is that within 4 Å whose 1s level the defect moves most, up or down. In, Ga and Zn count as bonded to O within 2.65, 2.35 and 2.5 Å, and to H within 2.45, 2.2 and 2.25, and H to O within 1.3.", "film's_making": "The film is modelled by 8 cubic, periodic and stoichiometric cells of 168 atoms, with no surface and no hydrogen of their own. A learned potential cooled each from a melt, at 10 K/ps from 1,900 to 700 K, at no pressure. r²SCAN relaxed the cells to zero pressure, though a cube keeps a shear stress of about 1 GPa, and aged them: it put a vacancy (neutral, and +2) or a proton at each O, or a hydride beside each metal atom, relaxed, undid that and relaxed again, and kept any form that was over 0.04 eV lower with no O–O or metal–metal bond. A wider search can still find lower ones. A sputtered or ALD film isn't made so, and its structure may differ.", "known_errors": "Against PySCF's r²SCAN with all electrons in 11 small molecules, the gradients at In, Ga and Zn were on average 10 to 12% too small with the usual potentials, and 2 to 4% with semicore ones, which free the next s and p shells. With either they were about 4% too small at O, and 3% too large at H. In four cells of amorphous InGaZnO₄, semicore potentials raised In's by 10%, Ga's by 9% and Zn's by 4%. No value here is corrected for that. In five defects' cells with the usual potentials, a cutoff of 600 eV or four k-points moved an element's in r²SCAN by under 1% on average. No larger cell was tried, and no second code has repeated a film.", "lab_check": "Against seven measured couplings of Zn, Ga and O in crystalline oxides and hydroxides, r²SCAN's median miss was 20%, which misses our bar of 15%, LAK's 20% and HSE06's 18%. r²SCAN's were 20 to 26% too small at three Ga, 43% at the one Zn, and up to 17% too large at three O. With semicore potentials, which we tried afterwards, its median miss was 18%. We found none at In or H, or in a film.", "series": "Quadrupole couplings: oxygen vacancies in amorphous InGaZnO₄", "cell": {"name": "cell 7, site 126", "atoms_with_no_defect": "In24 Ga24 Zn24 O96", "side_Å": 12.85, "film's_density_g/cm³": 5.84}, "charge": "0", "metals_about_the_vacant_site_in_the_perfect_film": "In3Ga", "atoms_within_4_Å_of_the_defect_or_described_below,_by_their_numbers_in_this_cell,_xyz_in_Å": "the vacant site: 0.00 0.00 0.00; In 17: 1.02 0.84 -0.74; In 14: -1.24 -0.99 -1.36; O 94: 2.22 0.16 0.96; O 127: -0.22 -0.44 2.46; Ga 40: 1.30 -1.25 1.75; In 15: -2.16 -0.24 1.70; O 90: 0.60 2.74 0.38; O 107: -2.89 0.08 -0.25; O 130: -1.59 -2.43 0.41; O 122: 1.29 -2.60 0.48; O 118: -1.56 1.00 -2.37; O 115: 0.35 -2.04 -2.25; O 151: -1.62 1.92 2.21; O 106: 3.03 0.71 -1.48; Ga 43: -1.09 3.19 0.93; Zn 65: -0.09 1.29 3.42; Ga 44: -3.02 1.60 -1.38; Ga 33: -0.22 -3.66 0.39; Ga 28: 2.86 1.51 2.00; O 79: -2.21 3.18 -0.57", "about_this_form": ["In r²SCAN this form's highest filled level lies 0.3 to 0.7 eV under the conduction edge. "], "nuclei": [{"nucleus": "¹⁷O of atom 122", "is": "the most changed O within 4 Å", "neighbours_(and_how_many_O_each_metal_has)": "Ga at 1.85 Å (4 O), Ga at 1.86 Å (4 O), In at 2.13 Å (4 O)", "from_the_defect_Å": 2.95, "in_the_perfect_film": "Ga at 1.85 Å (4 O), Ga at 1.93 Å (5 O), In at 2.09 Å (4 O)", "moved_from_there_Å": 0.12, "in_the_perfect_film_in_r²SCAN": {"C_Q_MHz": 7.09, "η": 0.02}, "C_Q_MHz": {"r²SCAN": 6.41, "LAK": 6.05, "HSE06": 6.64}, "η": {"r²SCAN": 0.39, "LAK": 0.39, "HSE06": 0.39}}, {"nucleus": "¹¹⁵In of atom 17", "is": "a metal with a share of the trapped electrons", "neighbours": "O at 2.14, 2.19 and 2.25 Å; nearest metal In at 2.97 Å", "from_the_defect_Å": 1.51, "in_the_perfect_film": "O at 2.12, 2.16, 2.22, 2.23, 2.23 and 2.35 Å; nearest metal Ga at 3.14 Å", "moved_from_there_Å": 0.73, "s_electrons_gained_in_r²SCAN": 0.26, "in_the_perfect_film_in_r²SCAN": {"C_Q_MHz": 204, "η": 0.68}, "C_Q_MHz": {"r²SCAN": -298, "LAK": -313, "HSE06": -318}, "η": {"r²SCAN": 0.51, "LAK": 0.47, "HSE06": 0.49}}], "other_atoms_within_4_Å": {"columns": "the atom (and its neighbours), its distance from the defect in Å, C_Q in MHz in the perfect film in r²SCAN, the same here in r²SCAN, LAK and HSE06, and η here in r²SCAN", "rows": ["In 14 (5 O, was 6 O) 2.09 201 184 189 196 0.69", "O 94 (InGa2) 2.42 -3.00 -3.71 -3.54 -3.83 0.79", "O 127 (InGaZn, was InGaZn2) 2.51 3.11 5.61 5.33 5.80 0.58", "Ga 40 (4 O, was 5 O) 2.51 -14.6 9.9 9.8 10.1 0.78", "In 15 (6 O) 2.76 -270 237 235 247 0.75", "O 90 (InGa2) 2.83 5.16 5.18 4.78 5.40 0.31", "O 107 (In2GaZn) 2.90 -3.54 -3.73 -3.58 -3.93 0.35", "O 130 (In2GaZn) 2.93 3.41 4.51 4.18 4.71 0.41", "O 118 (InGa2) 3.01 4.97 5.08 4.81 5.37 0.75", "O 115 (InZn2) 3.06 -3.14 -2.94 -2.74 -3.08 0.64", "O 151 (In2GaZn) 3.35 -1.64 -2.12 -2.03 -2.19 0.66", "O 106 (In2GaZn, was In2Ga) 3.44 3.60 2.95 2.76 3.15 0.67", "Ga 43 (4 O) 3.50 9.4 -8.6 -8.6 -8.9 0.68", "Zn 65 (4 O) 3.66 17.6 17.4 17.9 17.7 0.28", "Ga 44 (5 O) 3.69 -15.5 -16.5 -16.7 -17.1 0.12", "Ga 33 (4 O) 3.69 -9.8 -12.4 -12.4 -13.0 0.38", "Ga 28 (4 O) 3.80 7.2 10.3 10.4 10.9 0.53", "O 79 (Ga3) 3.92 6.16 6.52 6.11 6.74 0.33"]}, "run_times": ["r²SCAN ground state, with core levels and field gradients, in VASP, 2 runs (167 to 168 atoms): 541 to 688 s each on 16 vCPUs (AMD EPYC, Intel Xeon).", "LAK ground state, with core levels and field gradients, in VASP (167 atoms): 654 s on 16 vCPUs (Intel Xeon).", "HSE06 ground state, with core levels and field gradients, in VASP (167 atoms): 3,317 s on 16 vCPUs (Intel Xeon)."]}